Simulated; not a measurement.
{"formula": "ScInW2O8", "space_group": "P-3m1", "property": "large polarons", "method": {"name": "r²SCAN+U (U = 3 eV on W), by Fröhlich's model and Feynman's solution of it, from the band masses, the Born charges and the vibrations at Γ", "program": "dft", "known_error": "In our tests on six simple semiconductors and halides, the electrons' coupling lay within 20% of the value that follows from measurements in five (listed by Devreese, arXiv:cond-mat/0004497) and was half of it in CuCl (whose measured phonon we took from memory), and holes, edges of d or f bands and compounds of Pb, Bi or Po weren't tested."}, "notes": ["Spin–orbit coupling is left out. Where an edge is made of the levels of In or W, other than s levels, it can change that carrier's mass severalfold, and the other values change with the mass.", "Masses are in electron masses, at the polar phonons' energy from each band edge, and α is the Fröhlich coupling. The model leaves out short-range forces, which can trap a carrier whatever its α.", "The remaining notes are on the crystal's structure and ground state.", "In our tests on oxides, the gap in r²SCAN with a U missed measured ones by 0.5 eV on average, and was about as often too wide as too narrow."], "caution": "Some of these results are doubtful; see the notes after them.", "values": {"electron_frohlich_coupling": null, "electron_polaron_binding_meV": null, "electron_polaron_mass_m_e": null, "hole_frohlich_coupling": null, "hole_polaron_binding_meV": null, "hole_polaron_mass_m_e": null, "mean_longitudinal_polar_phonon_meV": null}, "structure": {"cell": {"a": 5.839, "c": 7.306}, "sites": [["Sc", "1a", 0, 0, 0], ["In", "1b", 0, 0, 0.5], ["W", "2d", "1/3", "2/3", 0.2492], ["O", "2d", "1/3", "2/3", 0.4872], ["O", "6i", 0.1653, 0.8347, 0.1712]], "relaxed_in": "r²SCAN+U (U = 3 eV on W)", "starting_structure": "a calculated one from the Open Quantum Materials Database"}, "ground_state": {"method": "r²SCAN+U", "program": "dft", "energy_above_hull_meV_per_atom": 103, "magnetic_order": "none"}, "notes_on_the_results": {"notes": ["A polar vibration is so soft that the coupling depends on small errors in the forces. The lowest polar one lies at 25 cm⁻¹, and its kinetic energy is 80% In. Adding (2.5 meV)² to the square of each vibration's energy changes the coupling by more than our limit of 8%.", "ε∞ is 3.43 and ε₀ is 24.7, and 1/ε∞ − 1/ε₀, as a mean over directions, is 0.249. The longitudinal polar modes that screen most lie between 6 and 116 meV. One mean stands for them only roughly. Of all this, only ε∞ counts as a value.", "Electrons, at Γ: the conductivity mass is 1.3, and α uses ⟨√m⟩² = 1.5, over 2 bands. Summed over the polar modes, α is 8.08, and with a mean phonon of 28 meV the length √(ħ/2mω) is 9.7 Å. The polaron is bound by 271 meV, and its mass is 85. With the band's anisotropy, the coupling is taken to add to the polaron's mass as α = 9.04 would in a round band. The bands' mixing, which is left out, would make the polaron heavier. By direction and band, the masses run from about 0.72 to 5.4 or more, so one mass stands for them only roughly. The polaron's binding and mass are unsure, since so strongly coupled a carrier may well trap itself and hop, which a large polaron's model doesn't describe. None of these numbers for the electrons counts as a value, since they rest on that soft vibration.", "Holes, at H: the conductivity mass is 3.7, and α uses ⟨√m⟩² = 6.3. Summed over the polar modes, α is 16.12, and with a mean phonon of 28 meV the length √(ħ/2mω) is 4.7 Å. The polaron is bound by 855 meV, and its mass is 13000. With the band's anisotropy, the coupling is taken to add to the polaron's mass as α = 21.16 would in a round band. By direction and band, the masses run from about 1.9 to 23 or more, so one mass stands for them only roughly. The polaron's binding and mass are unsure, since so strongly coupled a carrier may well trap itself and hop, which a large polaron's model doesn't describe. None of these numbers for the holes counts as a value, since they rest on that soft vibration, and since in r²SCAN+U another valley at A, or a flat stretch of the band, lies within 0.05 eV of their edge, and the model leaves that out."]}, "run_times": {"this_property": ["r²SCAN+U DFPT Γ-point phonons, permittivity and Born charges with their ground state (12 atoms, 4×4×4 k-mesh, further k-points of its own for the field's response): 29 s on 16 vCPUs (Intel Xeon).", "r²SCAN+U single point with band energies, 2 runs (12 atoms, 240 k-points): 4 s (bands at 71 k-points) and 8 s (bands at 56 k-points) on 16 vCPUs.", "r²SCAN+U single point with band energies, 3 runs (12 atoms, 240 k-points): from 10 s (bands at 1 k-point) to 11 s (bands at 3 k-points) on 4 vCPUs (Intel Xeon), summing to 32 s.", "Together these used 13 vCPU-minutes."]}}